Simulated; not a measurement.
{"formula": "RbMoH2Cl8", "space_group": "P-1", "property": "magnetic ordering temperature, exchange couplings and magnons", "method": {"name": "r²SCAN+U+rVV10 (U = 2.7 eV on Mo) fit to collinear orders' energies, with a classical Monte Carlo", "program": "The DFT code and UppASD 6.0.2", "known_error": "On oxides and fluorides with a U it was mostly too low, and came within a quarter of the measured ordering temperature for 7 of 9 in our first test but only 1 of 11 in a second, where it gave 0.1 to 2 times the measured one, and it was far too high for a ferromagnetic iodide."}, "notes": ["These values belong to the calculated collinear order, which may well not be the real one, and another order would have others.", "The couplings are from the energies of collinear orders, with the relaxed crystal held. 14 runs were made, in cells of up to 24 atoms. The k-meshes have 36 to 45 points.", "The Curie–Weiss temperature is much rougher than an ordering temperature, and can have the wrong sign where couplings compete.", "A coupling's neighbours are the number of such pairs that an atom of its first site has, on average.", "With the same couplings, quantum spins S would have mean-field and Curie–Weiss temperatures (S + 1)/S times as large as these classical ones.", "With a U the couplings and magnons may still be too strong. Classical spins order too low, which can hide that in the temperature.", "The remaining notes are on the crystal's structure and ground state.", "r²SCAN+U+rVV10 can choose the wrong magnetic order, or give one to a crystal that really has none."], "caution": "The crystal's structure or ground state is in some doubt; see the notes after the results.", "structure": {"cell": {"a": 6.041, "b": 6.107, "c": 8.87, "alpha": 77.76, "beta": 76.92, "gamma": 77.62}, "sites": [["Rb", "1a", 0, 0, 0], ["Mo", "1b", 0, 0, 0.5], ["H", "2i", 0.4771, 0.7027, 0.2738], ["Cl", "2i", 0.177, 0.2043, 0.2632], ["Cl", "2i", 0.073, 0.2564, 0.6357], ["Cl", "2i", 0.355, 0.7677, 0.526], ["Cl", "2i", 0.5346, 0.6892, 0.1248]], "relaxed_in": "r²SCAN+U+rVV10 (U = 2.7 eV on Mo)", "starting_structure": "a calculated one from the Alexandria database"}, "values": {"curie_temperature_K": 5.6, "mean_field_temperature_K": 11, "curie_weiss_temperature_K": 11, "model_keeps_the_order": true, "magnon_bandwidth_meV": 11, "spin_wave_stiffness_meV_Å2": 17, "exchange_stiffness_pJ_per_m": 0.02, "mean_spins_with_what_they_induce_μB": {"Mo": 1.0}, "chief_couplings": [{"pair": "Mo–Mo", "distance_Å": 6.04, "neighbours": 2, "J_meV": 0.79}, {"pair": "Mo–Mo", "distance_Å": 6.11, "neighbours": 2, "J_meV": 0.54}, {"pair": "Mo–Mo", "distance_Å": 7.61, "neighbours": 2, "J_meV": 0.02}, {"pair": "Mo–Mo", "distance_Å": 8.87, "neighbours": 2, "J_meV": 0.01}]}, "ground_state": {"method": "r²SCAN+U+rVV10", "program": "dft", "energy_above_hull_meV_per_atom": 32, "magnetic_order": "ferromagnetic", "kind_of_order_is_decided_in_this_method": false}, "notes_on_the_results": {"notes": ["They are fitted to E = −Σ J e·e over pairs of unit vectors, so a positive J favours parallel spins. There are 4 couplings, out to 8.9 Å, which take in those of longer bonds. The fit misses the energies by 0.00 meV per spin, where those energies span 2.7 meV per spin.", "All of one atom's couplings add up to: Mo +2.75 meV.", "In the model this order is stable against every small turn, so no spiral, canting or other order lies lower.", "The magnons are from linear spin-wave theory without anisotropy. Their stiffness is the geometric mean of three principal values that run from 2.0 to 63 meV Å².", "The remaining notes are on the crystal's structure and ground state.", "The crystal's relaxation moved far from the starting structure.", "The magnetic order is undecided, since the lowest states are too close to rank with confidence.", "The gap in r²SCAN+U+rVV10 may be too narrow, but a U on Mo or W can also open a gap in a crystal that is really a metal."]}, "run_times": {"this_property": ["r²SCAN+U+rVV10 single point, 14 runs (24 atoms, spin-polarised): from 22 s to 52 s (both of those: 45 k-points) on 16 vCPUs (Intel Xeon), summing to 7.4 min.", "UppASD, classical Heisenberg Monte Carlo temperature scan with the model's ground state and spin waves (1 spin and 4 couplings per cell, supercells of some thousands of spins): 19 s on 16 vCPUs (AMD EPYC).", "Together these used 2.1 vCPU-hours."]}}